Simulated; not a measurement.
{"formula": "CuAlCr4Te8", "space_group": "F-43m", "property": "vacancy", "of": {"defect": "Al vacancy", "charge": 0}, "method": {"name": "r²SCAN+rVV10 supercell, relaxed in a fixed cell", "program": "dft", "known_error": "In 25 pure metals the vacancy's energy was 0.3 eV from the measured one on average and up to 1.1 eV off, and five vacancies other than O's in compounds with a gap were 0.2 to 1.1 eV too low; no alloy or metallic compound was checked, and of magnetic compounds only two oxides, whose O vacancies were 0.3 and 0.9 eV too high."}, "notes": ["It is in an antiferromagnetic supercell of 84 atoms that repeats every 11.3 Å.", "In the compound the chemical potential of Al is at most its element's, and wherever it is lower, the vacancy costs less by as much.", "This functional tends to spread holes that may really be localised, with a distortion and a deep level, and no starting structure was made to localise a single one.", "Only the neutral defect was calculated, though in a crystal with a gap a charged one may cost less.", "The values leave out spin–orbit coupling.", "The remaining notes are on the crystal's structure and ground state.", "The ground state's band edges weren't searched for again with spin–orbit coupling, so its gap with that may be too wide. The ground state's two gaps alone don't show whether spin–orbit coupling has inverted the bands.", "Without a U, the gap in r²SCAN+rVV10 of a compound with moments on an open d shell can be several times too narrow.", "With spin–orbit coupling a gap in r²SCAN+rVV10 is usually too narrow, unless the bands are inverted, so it needn't be nearer the real one than the gap without.", "r²SCAN+rVV10 can choose the wrong magnetic order, or give one to a crystal that really has none."], "caution": "The crystal's structure or ground state is in some doubt; see the notes after the results.", "structure": {"cell": {"a": 11.305}, "sites": [["Cu", "4a", 0, 0, 0], ["Al", "4c", 0.25, 0.25, 0.25], ["Cr", "16e", 0.6285, 0.6285, 0.6285], ["Te", "16e", 0.384, 0.384, 0.384], ["Te", "16e", 0.8679, 0.8679, 0.8679]], "relaxed_in": "r²SCAN+rVV10", "starting_structure": "a calculated one, made by putting other elements into a structure from the Materials Project or the Crystallography Open Database and relaxing it with the learned potential PET-OMat"}, "values": {"formation_energy_with_its_atom_put_in_its_element_eV": 1.57, "the_same_with_no_atom_moved_eV": 1.74, "element_as": "fcc Al (space group Fm-3m)", "change_of_net_moment_muB": null}, "ground_state": {"method": "r²SCAN+rVV10", "program": "dft", "energy_above_hull_meV_per_atom": 0, "magnetic_order": "antiferromagnetic", "kind_of_order_is_decided_in_this_method": false}, "notes_on_the_results": {"notes": ["Relaxing moves the nearest atoms: 4 Te by 0.08 Å inwards.", "It has a net moment of 0.39 μB. This cell's electrons don't divide between the spins in whole numbers, as a lone defect's would, so its moment is unsure. The crystal's gap in r²SCAN+rVV10 is 0.39 eV, and the vacancy leaves 3.0 holes in the valence band or near it. Electrons or holes crowd the band of so small a cell, and an estimate of that, 0.11 eV, has been taken off the energy. Even so, the vacancy's energy can lie 0.5 eV from a lone one's.", "A learned potential (PET-OMat) gave DFT its first guess, and found no other low minimum by pushing the atoms around this vacancy. Two further starting structures for DFT had a new bond between two of the vacancy's anions, or one anion moved into the empty site. Those gave no clearly lower form.", "The remaining notes are on the crystal's structure and ground state.", "The magnetic order is undecided, since the lowest states are too close to rank with confidence.", "The gap depends on the order: in r²SCAN+rVV10 and on the same k-points, another state, with a net moment of 12.0 μB per formula unit, has no gap."]}, "run_times": {"this_property": ["The learned potential PET-OMat, relaxations of a supercell with a vacancy (83 atoms, 1 defect position): 44 s on 16 vCPUs (AMD EPYC).", "r²SCAN+rVV10 relaxation in a fixed cell, 4 runs (6 k-points, spin-polarised): from 85 s (84 atoms, 4 steps) to 9.1 min (83 atoms, 14 steps) on 16 vCPUs (AMD EPYC), summing to 17 min.", "r²SCAN+rVV10 single point, 7 runs (spin-polarised): from 18 s (28 atoms, 18 k-points) to 2.4 min (83 atoms, 24 k-points) on 16 vCPUs (AMD EPYC), summing to 9.1 min.", "Together these used 7.0 vCPU-hours.", "Its runs, timed or not, include those on the perfect crystal, but not any shared ones behind its element's energy."]}}